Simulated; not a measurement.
{"formula": "La3GaTe2", "space_group": "Fddd", "property": "band gap", "method": {"name": "HSE06, without phonons or spin–orbit coupling, but for the values that name the coupling", "program": "dft", "known_error": "In our tests HSE06 closed several narrow gaps, of up to 0.3 eV, and an optical one of 0.75 eV. A zero can also be false where the real crystal has a lower symmetry."}, "notes": ["The calculation keeps the crystal's symmetry, so it could miss a gap that needs orbitals or charges to order, or atoms to pair."], "values": {"band_gap_eV": 0.0, "band_gap_with_spin_orbit_eV": 0.0}, "structure": {"origin_choice": 2, "cell": {"a": 9.147, "b": 12.857, "c": 27.077}, "sites": [["La", "16e", 0.3572, 0.125, 0.125], ["La", "32h", 0.1166, 0.3672, 0.2114], ["Ga", "16g", 0.125, 0.125, 0.0413], ["Te", "16g", 0.125, 0.125, 0.3777], ["Te", "16g", 0.125, 0.125, 0.5443]], "relaxed_in": "r²SCAN+rVV10", "starting_structure": "a calculated one from the Alexandria database"}, "ground_state": {"method": "r²SCAN+rVV10", "program": "dft", "energy_above_hull_meV_per_atom": 33, "band_gap_eV": 0.0, "band_gap_with_spin_orbit_eV": 0.0, "magnetic_order": "none"}, "notes_on_the_results": {"notes": ["When HSE06 is made self-consistent with spin–orbit coupling, there is still no gap."]}, "run_times": {"this_property": ["HSE06 single point with band energies (24 atoms, 15 k-points, bands at 12 k-points): 60 s on 32 vCPUs (Intel Xeon).", "r²SCAN+SOC single point with band energies (24 atoms, 48 k-points, with a search for the band edges over many further k-points): 88 s on 16 vCPUs (Intel Xeon).", "HSE06+SOC single point with band energies (24 atoms, 15 k-points, bands at 2 k-points): 3.9 min on 32 vCPUs (AMD EPYC).", "r²SCAN single point (24 atoms, 15 k-points): 29 s on 4 vCPUs (Intel Xeon).", "r²SCAN single point (24 atoms, 135 k-points): 24 s on 16 vCPUs (AMD EPYC).", "r²SCAN single point with band energies (24 atoms, 75 k-points, bands at 74 k-points): 39 s on 16 vCPUs (AMD EPYC).", "Together these used 3.3 vCPU-hours."]}}